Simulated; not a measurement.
{"formula": "BaTe4O9", "space_group": "C2/c", "property": "point defect", "of": {"defect": "O vacancy", "site": ["O", "8f", 0.0064, 0.4975, 0.0566]}, "method": {"name": "DD-RSH-CAM supercell at one k-point, with the atoms held where r²SCAN left them after a search in PBEsol, and corrected for its size", "program": "VASP 6.6.1, with our DFT code for the band gap and the permittivities, and pydefect 0.10.1 for the correction", "known_error": "Seven anion vacancies' levels were 0.2 eV from measured ones on average."}, "notes": ["VASP then ran DD-RSH-CAM on seven of the defect's structures and on the perfect cell, with the atoms held. Those are the states that were stable in r²SCAN or might become so, and the hybrid hasn't tested any other charge. The valence-band top is the perfect cell's highest level, moved by r²SCAN's step from its k-point to the true top, and the gap of 5.4 eV is DD-RSH-CAM's by our DFT code. These values leave out spin–orbit coupling, which narrows the ground state's gap by 0.07 eV. DD-RSH-CAM's share of exact exchange falls from 100% at short range to 24% at long range, which is the inverse of the crystal's electronic permittivity, and is half way between at 0.4 Å.", "The exact exchange is cut off at 7.7 Å, the radius of a sphere of the supercell's volume, but the nearest images lie only 9.1 Å apart. A bond's or an ion's electrons spread over an Å or two, so they partly exchange with their own copies, which lowers the valence band, and can put a level in DD-RSH-CAM too high in the gap by perhaps 0.2 eV.", "The remaining notes are on the crystal's structure and ground state.", "The gap in r²SCAN is typically 20 to 30% too narrow, by our tests."], "caution": "Some of these results are doubtful; see the notes after them.", "structure": {"cell": {"a": 19.693, "b": 4.55, "c": 23.294, "beta": 113.13}, "sites": [["Ba", "8f", 0.2089, 0.2174, 0.1596], ["Te", "8f", 0.0398, 0.323, 0.6528], ["Te", "8f", 0.0831, 0.348, 0.5086], ["Te", "8f", 0.1129, 0.1727, 0.2813], ["Te", "8f", 0.197, 0.0159, 0.4498], ["O", "8f", 0.0064, 0.4975, 0.0566], ["O", "8f", 0.0602, 0.2833, 0.1822], ["O", "8f", 0.0906, 0.2145, 0.746], ["O", "8f", 0.1128, 0.2611, 0.4349], ["O", "8f", 0.1261, 0.2633, 0.6412], ["O", "8f", 0.1361, 0.311, 0.0321], ["O", "8f", 0.1672, 0.0651, 0.8607], ["O", "8f", 0.203, 0.2355, 0.2763], ["O", "8f", 0.2383, 0.1782, 0.551]], "relaxed_in": "r²SCAN", "starting_structure": "a measured one from the Crystallography Open Database"}, "values": {"stable_charges": null, "transition_levels": null}, "ground_state": {"method": "r²SCAN", "program": "our DFT code", "energy_above_hull_meV_per_atom": 0, "magnetic_order": "none"}, "notes_on_the_results": {"notes": ["Charges from +2 to −4 were calculated, in a supercell of 112 atoms whose images lie 9.1 Å apart. There, at one mean-value k-point, away from Γ, VASP relaxed 21 defect structures with PBEsol, and then, with r²SCAN, the best at each charge that the defect held. A relaxation stops, often at its first step in the second functional, once it is predicted to gain under 4 meV more in the first or 8 meV in the second, and that gain is counted. One that runs out of steps may have up to 50 meV left. The size correction (after Kumagai and Oba) uses a static permittivity of 10 to 32 by axis. Of three sites it is on the one that is lowest at a charge of +2, by 0.33 and 0.37 eV in PBEsol. Its other charges were started only there, and on another site its levels may differ. Of the nine sites that O has, only three were calculated.", "Its levels in DD-RSH-CAM aren't settled, since the exact exchange reaches too far for a supercell of this shape.", "Counting from the valence-band top, the study from r²SCAN's energies, in HSE06's gap of 4.3 eV, has (+2/0) at 1.92 eV; (0/−2) at 3.07 eV; (−2/−4) at 3.36 eV. That puts (+2/0) 2.38 eV, (0/−2) 1.23 eV and (−2/−4) 0.94 eV below HSE06's conduction-band bottom. Not all of that study's levels are settled.", "These further numbers aren't settled. By DD-RSH-CAM's own states, at +2, +1, 0, −1, −2, −3 and −4, (+2/0) lies 2.64 eV below the conduction-band bottom, (0/−2) lies 1.53 eV below the conduction-band bottom and (−2/−4) lies 1.29 eV below the conduction-band bottom."]}, "run_times": {"this_property": ["Our DFT code, r²SCAN DFPT permittivity and Born charges with their ground state (56 atoms, 12 k-points, further k-points of its own for the field's response): 67 s on 16 vCPUs (AMD EPYC).", "Our DFT code, RPA@r²SCAN dielectric matrix at one q-point with its ground state (56 atoms, 3 k-points, 4,004 empty bands, 100 eV screening cutoff): 11 min on 16 vCPUs (AMD EPYC).", "Our DFT code, DD-RSH-CAM single point (56 atoms, 12 k-points): 13 min on 32 vCPUs (AMD EPYC).", "Our DFT code, DD-RSH-CAM's screened stand-in single point with band energies (56 atoms, 12 k-points, bands at 3 k-points): 15 min on 32 vCPUs (AMD EPYC).", "Our DFT code, HSE06 single point with band energies (56 atoms, 12 k-points, bands at 3 k-points): 13 min on 32 vCPUs (AMD EPYC).", "Our DFT code, r²SCAN single point with band energies (56 atoms, 40 k-points, bands at 4 k-points): 27 s on 16 vCPUs (AMD EPYC).", "Our DFT code, r²SCAN DFPT Γ-point phonons, permittivity and Born charges with their ground state (56 atoms, 12 k-points, further k-points of its own for the field's response): 5.2 min on 16 vCPUs (AMD EPYC).", "pydefect, finite-size charge corrections, 30 runs: 2 to 4 s each on 4 vCPUs, summing to 97 s.", "Its runs, timed or not, include those on the perfect crystal, and the semilocal search for the defect's structures."]}}